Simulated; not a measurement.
{"formula": "LiBO2", "space_group": "P2_1/c", "property": "band gap", "method": {"name": "HSE06, without phonons or spin–orbit coupling, but for the values that name the coupling", "program": "dft"}, "notes": ["The remaining notes are on the crystal's structure and ground state.", "A real form can lie above another if it is made at high pressure or temperature. DFT can also misrank two forms, as r²SCAN puts rutile above anatase, and hcp Co above bcc."], "structure": {"cell": {"a": 5.819, "b": 4.354, "c": 6.412, "beta": 114.88}, "sites": [["Li", "4e", 0.0654, 0.2123, 0.1546], ["B", "4e", 0.3751, 0.6756, 0.2271], ["O", "4e", 0.144, 0.724, 0.6819], ["O", "4e", 0.415, 0.1441, 0.7411]], "relaxed_in": "r²SCAN", "starting_structure": "a measured one from the Crystallography Open Database"}, "values": {"band_gap_eV": 7.46, "gap_type": "direct", "valence_top_at": "Γ", "conduction_bottom_at": "Γ", "least_direct_gap_eV": 7.46, "band_gap_with_spin_orbit_eV": 7.46}, "measured": ["Measured: optical gap 7.56 eV (vacuum-UV transmission cutoff)."], "ground_state": {"method": "r²SCAN", "program": "dft", "energy_above_hull_meV_per_atom": 16, "band_gap_eV": 6.26, "magnetic_order": "none"}, "notes_on_the_results": {"notes": ["Spin–orbit coupling doesn't change the gap in r²SCAN on this structure, and so is taken not to change HSE06's.", "The remaining notes are on the crystal's structure and ground state.", "The crystal lies 16 meV per atom above another structure of this formula, a measured one (COD 9009881) in space group I-42d."], "on_the_method": {"known_error": "In our tests on 19 crystals other than halides to which it gave over 6 eV, HSE06 missed the measured gap, mostly an edge of absorption, by 0.65 eV on average, and was usually too narrow."}}, "run_times": {"this_property": ["HSE06 single point with band energies (16 atoms, 48 k-points, bands at 6 k-points): 11 s on 16 vCPUs (AMD EPYC).", "r²SCAN+SOC single point with band energies (16 atoms, 72 k-points, with a search for the band edges over many further k-points): 6 s on 16 vCPUs (AMD EPYC).", "Together these used 4.5 vCPU-minutes.", "Of these, the runs added for a study of the band edges with spin–orbit coupling (methods run: r²SCAN+SOC) used 96 vCPU-seconds.", "A calculation may also rest on runs that weren't added for it."]}}